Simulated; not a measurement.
{"formula": "Ni(O2)F", "space_group": "C222_1", "property": "magnetic ordering temperature, exchange couplings and magnons", "method": {"name": "r²SCAN linear response, with a classical Monte Carlo", "program": "The DFT code and UppASD 6.0.2"}, "notes": ["The spins are turned slightly, with all the electrons free to relax, and the energy is mapped on E = −Σ J e·e over pairs of unit vectors, so a positive J favours parallel spins.", "The response leaves out the U with which the crystal was relaxed.", "The Curie–Weiss temperature is much rougher than an ordering temperature, and can have the wrong sign where couplings compete.", "A coupling's neighbours are the number of such pairs that an atom of its first site has, on average.", "The remaining notes are on the crystal's structure and ground state.", "The crystal's O₂ or O₃ groups have unpaired electrons, which r²SCAN+U spreads into a band. The superoxides of K, Rb and Cs are really insulators (Kováčik et al., 2012, arXiv:1206.1423), and this crystal may well be one too.", "r²SCAN+U can choose the wrong magnetic order, or give one to a crystal that really has none."], "caution": "Some of these results are doubtful; see the notes after them.", "structure": {"cell": {"a": 5.266, "b": 6.251, "c": 4.828}, "sites": [["Ni", "4b", 0, 0.1991, 0.25], ["O", "8c", 0.158, 0.3954, 0.9788], ["F", "4a", 0.1514, 0, 0]], "relaxed_in": "r²SCAN+U (U = 2.4 eV on Ni)", "starting_structure": "a calculated one from the Alexandria database"}, "values": {"curie_temperature_K": 326, "mean_field_temperature_K": 448, "curie_weiss_temperature_K": 448, "model_keeps_the_order": true, "magnon_bandwidth_meV": 453, "spin_wave_stiffness_meV_Å2": 506, "exchange_stiffness_pJ_per_m": 5.1, "mean_spins_with_what_they_induce_μB": {"Ni": 1.0}, "chief_couplings": [{"pair": "Ni–Ni", "distance_Å": 3.47, "neighbours": 2, "J_meV": 2.2}, {"pair": "Ni–Ni", "distance_Å": 3.63, "neighbours": 4, "J_meV": 23.4}, {"pair": "Ni–Ni", "distance_Å": 4.09, "neighbours": 4, "J_meV": 0.02}, {"pair": "Ni–Ni", "distance_Å": 4.47, "neighbours": 2, "J_meV": 7.4}, {"pair": "Ni–Ni", "distance_Å": 4.83, "neighbours": 2, "J_meV": -0.8}, {"pair": "Ni–Ni", "distance_Å": 6.33, "neighbours": 4, "J_meV": 0.9}, {"pair": "Ni–Ni", "distance_Å": 6.33, "neighbours": 4, "J_meV": -0.4}]}, "ground_state": {"method": "r²SCAN+U", "program": "dft", "energy_above_hull_meV_per_atom": 190, "magnetic_order": "ferromagnetic"}, "notes_on_the_results": {"notes": ["An oxide or a halide without a gap is often a false metal, whose couplings can be far from the real crystal's.", "In this calculation it is a metal. The moment on O (0.23 μB) counts as induced, and not as a spin. Induced moments are by Hirshfeld's partitioning.", "All of one atom's couplings add up to: Ni +116 meV. The model fades them out between 12 and 24 Å, and each sum is of the faded ones, though the chief couplings are given whole.", "In the model this order is stable against every small turn, so no spiral, canting or other order lies lower.", "Moments this small change their size as they turn, which the model leaves out, so the temperatures may be wrong by a factor of two or more.", "The magnons are from linear spin-wave theory without anisotropy. Their stiffness is the geometric mean of three principal values that run from 280 to 710 meV Å². The higher magnons would be broadened by the electrons' spin flips. The model holds these small moments at a fixed size, so its magnons may be far off.", "The response is on a k-mesh of 1,296 points, with a smearing of 0.1 eV.", "A metal's distant couplings converge slowly. In our test on 142 metals of up to 16 atoms, by the force theorem, a k-mesh 1.5 times as fine, with the couplings faded out by 36 Å, changed the mean-field temperature by a median 1%. It changed those stiffnesses and magnon speeds that we would give as values by a median 3%, and one in ten by over 14%, and it reversed the order's stability against small turns in 9 of the metals.", "The remaining notes are on the crystal's structure and ground state.", "Another structure of this formula, one from Alexandria in space group Pmn2_1, lies 82 meV per atom below the crystal."]}, "run_times": {"this_property": ["r²SCAN single point (8 atoms, 192 k-points, spin-polarised, light settings): 21 s on 4 vCPUs (AMD EPYC).", "r²SCAN single point with exchange couplings (8 atoms, 1,296 k-points, spin-polarised): 4.5 min on 8 vCPUs (Intel Xeon).", "UppASD, classical Heisenberg Monte Carlo temperature scan with the model's ground state and spin waves (2 spins and 1,446 couplings per cell, supercells of some thousands of spins): 6.4 min on 2 vCPUs (AMD EPYC).", "Together these used 50 vCPU-minutes."]}}